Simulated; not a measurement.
{"formula": "RbK2IF8", "space_group": "I-4m2", "property": "effective masses", "method": {"name": "r²SCAN without spin–orbit coupling or phonons, as the bare bands' conductivity masses, averaged over each edge's carriers at 300 K", "program": "The DFT code and BoltzTraP2 26.3.1"}, "notes": ["A carrier's mass is the harmonic mean over directions.", "The distance to the next band is the least at one k-point, among the states within 0.1 eV of the edge.", "Spin–orbit coupling on its heavy atoms can change the masses markedly.", "Values are capped at 50 mₑ. A heavier mass is only rough, and the interpolation's noise can make it far too light.", "Coordinates of k are in the reciprocal axes of the conventional cell.", "The remaining notes are on the crystal's structure and ground state.", "The gap of a halide in r²SCAN is typically 25 to 35% too narrow, by our tests.", "With spin–orbit coupling a gap in r²SCAN is usually too narrow, so it needn't be nearer the real one than the gap without."], "caution": "Some of these results are doubtful; see the notes after them.", "structure": {"cell": {"a": 5.91, "c": 11.932}, "sites": [["Rb", "2a", 0, 0, 0], ["K", "2b", 0, 0, 0.5], ["K", "2c", 0, 0.5, 0.25], ["I", "2d", 0, 0.5, 0.75], ["F", "16j", 0.206, 0.2897, 0.6471]], "relaxed_in": "r²SCAN", "starting_structure": "a calculated one from the Alexandria database"}, "values": {"electron_mass_mₑ": 3.4, "electron_masses_by_direction_mₑ": {"in the ab plane": 3.1, "along c": 4.3}, "electron_density_of_states_mass_mₑ": 3.2, "effective_density_of_conduction_states_at_300_K_per_cm3": 1.5e+20, "conduction_bottom_at": "zone-boundary point k = (0, 0, 1)", "distance_to_the_next_conduction_band_eV": 0.1, "hole_mass_mₑ": 11, "hole_masses_by_direction_mₑ": {"in the ab plane": 7.7, "along c": "over 50"}, "hole_density_of_states_mass_mₑ": 14, "effective_density_of_valence_states_at_300_K_per_cm3": 1.3e+21, "valence_top_at": "zone-boundary point k = (0.5, 0.5, 0.5)", "distance_to_the_next_valence_band_eV": 0.74}, "ground_state": {"method": "r²SCAN", "program": "dft", "energy_above_hull_meV_per_atom": 41, "magnetic_order": "none"}, "notes_on_the_results": {"notes": ["Holes, whose edge lies at the zone-boundary point k = (0.5, 0.5, 0.5): 7.69 mₑ in the ab plane and 52 along c, with a harmonic mean of 10.7. Their density-of-states mass, with all bands and valleys, is 14.2 mₑ. At the edge's own wavevector, the next band lies 0.91 eV lower. Among the states within 0.1 eV of the edge, that vertical distance falls to about 0.74 eV."], "on_the_method": {"known_error": "We have no test on bands as narrow as its electrons' and holes', whose masses depend strongly on the functional, and whose real carriers often hop as small polarons."}}, "run_times": {"this_property": ["r²SCAN single point with band energies, 2 runs (12 atoms, 75 k-points): 10 s (bands at 1 k-point) and 23 s (bands at 30 k-points) on 4 vCPUs (Intel Xeon).", "r²SCAN single point with band energies, 3 runs (12 atoms, 75 k-points): from 26 s (bands at 186 k-points) to 40 s (bands at 320 k-points) on 16 vCPUs (Intel Xeon), summing to 1.7 min.", "BoltzTraP2, band interpolation and Boltzmann transport (12 atoms, 4 bands, 176 irreducible k-points): 5 s on 4 vCPUs (AMD EPYC).", "Together these used 29 vCPU-minutes."]}}